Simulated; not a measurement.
{"formula": "ZnTe", "space_group": "F-43m", "property": "point defect", "of": {"defect": "interstitial Zn"}, "method": {"name": "HSE06 supercell at one k-point, with the atoms held where r²SCAN+rVV10 left them after a search in PBEsol, and corrected for its size", "program": "VASP 6.6.1, with our DFT code for the band gap and the permittivities, and pydefect 0.10.1 for the correction", "known_error": "This sort of defect wasn't checked systematically, but donors' levels deeper than 0.1 eV were 0.3 eV from measured ones on average, and anion vacancies' 0.5 eV."}, "notes": ["Charges from +2 to −2 were calculated, in a supercell of 54 atoms whose images lie 12.9 Å apart. There, at one mean-value k-point, away from Γ, VASP relaxed 13 defect structures with PBEsol, and then, with r²SCAN+rVV10, the best at each charge that the defect held. A relaxation stops, often at its first step in the second functional, once it is predicted to gain under 4 meV more in the first or 8 meV in the second, and that gain is counted. One that runs out of steps may have up to 50 meV left. The size correction (after Kumagai and Oba) uses a static permittivity of 10.3.", "Each charge's spin was chosen in PBEsol, at a k-point that splits degenerate levels, so a higher one may be the true one. Only the nearest neighbours are listed, so longer bonds may be left out.", "The remaining notes are on the crystal's structure and ground state.", "The gap in r²SCAN+rVV10 is typically 20 to 30% too narrow, by our tests.", "With spin–orbit coupling a gap in r²SCAN+rVV10 is usually too narrow, so it needn't be nearer the real one than the gap without."], "caution": "Some of these results are doubtful; see the notes after them.", "structure": {"cell": {"a": 6.082}, "sites": [["Zn", "4a", 0, 0, 0], ["Te", "4c", 0.25, 0.25, 0.25]], "relaxed_in": "r²SCAN+rVV10", "starting_structure": "a calculated one from the Materials Project"}, "values": {"host_band_gap_eV": 2.32, "stable_charges": [2, 1, 0], "transition_levels": [{"charges": "+2/+1", "above_valence_band_eV": 1.12, "below_conduction_band_eV": 1.2}, {"charges": "+1/0", "above_valence_band_eV": 1.35, "below_conduction_band_eV": 0.97}]}, "ground_state": {"method": "r²SCAN+rVV10", "program": "our DFT code", "energy_above_hull_meV_per_atom": 0, "magnetic_order": "none"}, "notes_on_the_results": {"notes": ["VASP then ran HSE06 on four of the defect's structures and on the perfect cell, with the atoms held. Those are the states that were stable in r²SCAN or might become so, and the hybrid hasn't tested any other charge. The valence-band top is the perfect cell's highest level, moved by r²SCAN's step from its k-point to the true top, and the gap of 2.3 eV is HSE06's by our DFT code. These values leave out spin–orbit coupling, which narrows the ground state's gap by 0.28 eV.", "As the Fermi level rises through the gap, the defect's charge goes from +2 to +1, then 0. (+2/+1) lies 1.12 eV above the valence-band top and 1.20 eV below the conduction-band bottom. (+1/0) lies 1.35 eV above the valence-band top and 0.97 eV below the conduction-band bottom. No negative state was found to be stable in the gap.", "Counting from the valence-band top, the study from r²SCAN+rVV10's energies, in the same gap, has (+2/+1) at 0.94 eV; (+1/0) at 1.19 eV.", "At a charge of +2, it has 4 Te at 2.66 to 2.69 Å and 6 Zn at 3.12 to 3.16 Å. At a charge of +1, with one unpaired electron and 47% of the atoms' spin on one Zn, it has 4 Zn at 2.71 Å and 6 Te at 3.03 to 3.13 Å. At a charge of 0, it has 4 Zn at 2.59 to 2.68 Å and 5 Te at 3.04 to 3.13 Å.", "The charge +1 is stable by only 0.11 eV, which is within this method's error, so it may not be stable at all.", "The remaining notes are on the crystal's structure and ground state.", "The crystal's relaxation began in space group P3_1 with 6 atoms in the primitive cell, and ended within 0.03 Å of the higher symmetry of space group F-43m."]}, "run_times": {"this_property": ["Our DFT code, r²SCAN single point, 2 runs (2 atoms): 4 s (6×6×6 k-mesh) and 6 s (9×9×9 k-mesh) on 4 vCPUs.", "Our DFT code, r²SCAN single point with band energies, 3 runs (2 atoms): from 5 s (7×7×7 k-mesh, bands at 4 k-points) to 7 s (6×6×6 k-mesh, bands at 45 k-points) on 4 vCPUs (AMD EPYC), summing to 18 s.", "Our DFT code, HSE06 single point with band energies (2 atoms, 6×6×6 k-mesh, bands at 3 k-points): 13 s on 16 vCPUs (AMD EPYC).", "Our DFT code, r²SCAN DFPT Γ-point phonons, permittivity and Born charges with their ground state (2 atoms, 7×7×7 k-mesh, further k-points of its own for the field's response): 16 s on 4 vCPUs (AMD EPYC).", "pydefect, finite-size charge corrections, 17 runs: 2 to 3 s each on 4 vCPUs, summing to 40 s.", "Its runs, timed or not, include those on the perfect crystal, and the semilocal search for the defect's structures."]}}